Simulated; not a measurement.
{"formula": "BaMnO3", "space_group": "P6_3/mmc", "property": "magnetic ordering temperature, exchange couplings and magnons", "method": {"name": "r²SCAN linear response, with a classical Monte Carlo", "program": "The DFT code and UppASD 6.0.2", "known_error": "On insulators it came within a fifth of the measured ordering temperature for 10 of 16 in our first test, but within a quarter for only 3 of 11 in a second, where it gave 0.5 to 5 times the measured one."}, "notes": ["These values belong to the calculated collinear order, which may well not be the real one, and another order would have others.", "The spins are turned slightly, with all the electrons free to relax, and the energy is mapped on E = −Σ J e·e over pairs of unit vectors, so a positive J favours parallel spins.", "The response is on a k-mesh of 90 points, with 212 empty bands and a smearing of 0.05 eV.", "The response leaves out the U with which the crystal was relaxed.", "The model leaves out anisotropy, which can hold a collinear order against a small gain.", "The Curie–Weiss temperature is much rougher than an ordering temperature, and can have the wrong sign where couplings compete.", "A coupling's neighbours are the number of such pairs that an atom of its first site has, on average.", "With the same couplings, quantum spins S would have mean-field and Curie–Weiss temperatures (S + 1)/S times as large as these classical ones.", "For Cr, Mn, Fe and Ni, r²SCAN's couplings are about 1.1 to 1.7 times too strong (judging by Alaei et al., arXiv:2504.15764). Classical spins order too low, which partly hides that in the temperature.", "The remaining notes are on the crystal's structure and ground state.", "In our tests on oxides, the gap in r²SCAN with a U missed measured ones by 0.5 eV on average, and was about as often too wide as too narrow.", "r²SCAN+U can choose the wrong magnetic order, or give one to a crystal that really has none."], "caution": "Some of these results are doubtful; see the notes after them.", "values": {"neel_temperature_K": null, "mean_field_temperature_K": 570, "curie_weiss_temperature_K": -528, "model_keeps_the_order": false, "magnon_bandwidth_meV": null, "mean_spins_with_what_they_induce_μB": {"Mn": 2.82}, "chief_couplings": [{"pair": "Mn–Mn", "distance_Å": 2.42, "neighbours": 2, "spins": "opposed", "J_meV": -70.3}, {"pair": "Mn–Mn", "distance_Å": 4.84, "neighbours": 2, "spins": "parallel", "J_meV": 3.0}, {"pair": "Mn–Mn", "distance_Å": 5.71, "neighbours": 6, "spins": "67% opposed", "J_meV": -0.38}]}, "structure": {"cell": {"a": 5.715, "c": 4.842}, "sites": [["Ba", "2c", "1/3", "2/3", 0.25], ["Mn", "2a", 0, 0, 0], ["O", "6h", 0.8517, 0.7034, 0.25]], "relaxed_in": "r²SCAN+U (U = 1.7 eV on Mn)", "starting_structure": "a measured one from the Crystallography Open Database"}, "ground_state": {"method": "r²SCAN+U", "program": "dft", "energy_above_hull_meV_per_atom": 0, "magnetic_order": "antiferromagnetic"}, "notes_on_the_results": {"notes": ["In this calculation it is an insulator.", "All of one atom's couplings add up to: Mn +147 meV. In such a sum each counts as positive where it favours this order. The model fades them out between 7 and 14 Å, and each sum is of the faded ones, though the chief couplings are given whole. In the model, parallel spins lie 142 meV per spin above this order, with the structure held.", "Cooled in UppASD, the model ends in a spiral or canted state, 0.19 meV per spin below this order. That gain is 0.3% of the cooled state's energy. In that state the Mn–Mn pairs at 5.71 Å that are parallel in this order have a mean cosine of −0.50, and the Mn–Mn pairs at 5.71 Å that are opposed in this order have a mean cosine of −0.50.", "In a classical Monte Carlo (UppASD) the cooled state orders at 62 K, against 570 K in mean field. Since that state isn't the collinear order that was calculated, only the mean-field figure, which is nearly the same for both, is given as a value. Its couplings of over a twentieth of the strongest join the spins only into chains. The Monte Carlo's figure then rests on what little holds the order together, and on the shape of the sample that was simulated, so it isn't given as a value. Whether and where the real crystal orders would also depend on quantum fluctuations and on the anisotropy, which is left out."]}, "run_times": {"this_property": ["r²SCAN single point (20 atoms, 60 k-points, spin-polarised, light settings): 14 s on 4 vCPUs (AMD EPYC).", "r²SCAN single point with exchange couplings (20 atoms, 90 k-points, spin-polarised): 6.8 min on 16 vCPUs (Intel Xeon).", "UppASD, classical Heisenberg Monte Carlo temperature scan with the model's ground state (4 spins and 344 couplings per cell, supercells of some thousands of spins): 34 s on 16 vCPUs (AMD EPYC).", "Together these used 2.0 vCPU-hours."]}}